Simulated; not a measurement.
{"film": "amorphous In–Ga–Zn oxide (In:Ga:Zn = 1:4:1)", "defect": "one H in an oxygen vacancy", "series": "Single H atoms in oxygen vacancies in amorphous In–Ga–Zn oxide (In:Ga:Zn = 1:4:1), from site to site", "method": "Plane-wave PAW DFT in our DFT code, at the one k-point (¼, ¼, ¼) and at the film's own fixed lattice. r²SCAN found the structures, with the middle of a smooth cutoff at 330 eV in the searches and then at 540 eV. HSE06, DD-PBE0 and HISS are single points at those structures, at 510 eV. DD-PBE0 has 1/ε∞ = 0.294 of exact exchange, by the film's calculated ε∞, and HISS is a double range-separated hybrid. An even number of electrons was relaxed without spin, and then tested for a lower magnetic state in r²SCAN, but in the hybrids only at saddles with a narrow gap. \"HSE06, relaxed\" is no single point, but has each structure converged again in HSE06. At each charge DFT relaxed starting structures about the site, and for a full shell that stayed there a learned potential proposed more. The lowest form at the site was taken, which needn't be the lowest in the cell. Where hops were searched, it then settled, step by step, into any lower minimum that it reaches with its electrons kept, either over less than 0.2 eV or, if that minimum is no hop away, by a way no higher than its lowest hop. Values are for the settled form unless they say otherwise. Only forms with the H on metal were searched, and a hydroxyl beside trapped electrons may lie lower. Further electrons count as the defect's if a metal within 4.2 Å of the H has a good share of them, so their trap may be a new bond beside it. Some starts at −1 moved metals or an O by 1 to 3 Å to make room for one, and how fast such a form arises is unknown. The learned potential followed up only the first round of those starts, and only where that gave a new or lower form. A formation energy has the Fermi level at the conduction edge, counts O from ½O₂ and H from ½H₂ at rest, and has Kumagai and Oba's correction for a charge's images. A level (q/q′) is the Fermi level at which those charges tie. Levels are counted from the same method's conduction edge in the perfect cell, with its atoms at rest, so a negative one is in the gap and a positive one in the band. That edge is at Γ, from a 2×2×2 mesh. Electrons that spread over more than a quarter of the atoms are the band's, and give no value. Atoms' shares and charges, lengths and harmonic wavenumbers are r²SCAN's. A free energy adds the ideal gas and three modes for each atom that comes or goes, and no other change in the film's vibrations or edges. To see whether the glass itself had relaxed, each full shell's form was undone, with any missing O put back in the best of up to 25 holes. A form one hop away wasn't, and may include such a gain. It's the end of one of the lowest few hops, and others may end lower. In, Ga and Zn count as bonded to O within 2.65, 2.35 and 2.5 Å, and to H within 2.45, 2.2 and 2.25. A bond to O is broken or made if it passes that by 0.15 Å on both sides. Coordinates are in Å from the O, the vacant site, the H or the middle of two H.", "film's_making": "The film is modelled by 8 cubic, periodic and stoichiometric cells of 174 atoms, with no surface and no hydrogen of their own. A learned potential cooled each from a melt, at 10 K/ps from 1,900 to 700 K, at no pressure. r²SCAN relaxed the cells to zero pressure, though a cube keeps a shear stress of about 1 GPa, and aged them: it put a vacancy (neutral, and +2) or a proton at each O, or a hydride beside each metal atom, relaxed, undid that and relaxed again, and kept any form that was over 0.04 eV lower with no O–O or metal–metal bond. A wider search can still find lower ones. A sputtered or ALD film isn't made so, and its structure may differ.", "known_errors": "At 34 sites r²SCAN's search was repeated with twice the effort and another seed. Of their 60 forms, 49 kept their energy within 0.05 eV. Seven came out lower, by up to 0.4 eV (about 30% of r²SCAN's gap), and four higher, by up to 0.75. Forms in five compositions were relaxed again in cells eight times as large, in r²SCAN at the lower cutoff and with no new search. Some bare vacancies then gave their electrons to the band, and fell by 0.4 to 1.5 eV (30% of r²SCAN's gap or more), so the small cell can hold forms that a film wouldn't. They were all three neutral ones whose filled level lay within 0.3 eV of the conduction edge, three of 13 from there to 0.7, and seven of nine at +1 within 0.6, but none of 13 deeper forms. With electrons kept at the defect, 39 levels moved by 0.05 eV (root mean square; 4% of that gap), and 81 formation energies by 0.06, but 20 others, in which more than five atoms move over 0.5 Å, by 0.18 (15%). At the same structures, 16 r²SCAN levels differed in VASP by 0.04 eV, and 40 formation energies by 0.07 (root mean squares; 3 and 5% of the gap). From each method's conduction edge, 29 levels lay on average 0.57 eV higher in r²SCAN than in the RPA with G₀W₀'s edge, and 0.40 higher in HSE06 (19 and 14% of G₀W₀'s gap). DD-PBE0's and HISS's differed from the RPA's by 2 and 5% of it (root mean squares), though their gaps are 17% wider. Those tests were made before starts that rearrange the film were added at −1. With about twice the starts, that form's energy then stayed within 0.05 eV at 11 of 16 sites, fell at two, by up to 0.7 eV (about half of r²SCAN's gap), and rose at three, by up to 0.5. In cells eight times as large, 20 forms with two electrons trapped beside one H were relaxed again too. Five of the nine whose filled level lay over r²SCAN's conduction edge or within 0.3 eV of it gave them to the band, but none of 11 deeper ones. With their electrons kept, their levels moved by 0.05 eV (root mean square; 3% of r²SCAN's gap). ", "lab_check": "We found no measured thermodynamic level or formation energy of this defect in an amorphous film, so those and their trends with composition are unchecked. In crystalline ZnO, r²SCAN makes H on an O site a shallow donor, as is observed. Five of hydrogen's harmonic wavenumbers in crystalline ZnO and In₂O₃ were 5.3% from measured ones in r²SCAN (root mean square, with the stretches' anharmonicity taken out), which just misses our bar of 5%. This defect's two were 8% low and 5% high. HSE06's gap of amorphous InGaZnO₄ is 21% under measured ones, and DD-PBE0's and HISS's are 8 to 9% over.", "cell": {"atoms": "In12 Ga48 Zn12 O102", "side_Å": 12.91, "film's_density_g/cm³": 5.53}, "site": "cell 1, site 78 (InGa2), an O that was chosen at random, apart from its cell's others", "that_O_in_the_perfect_film": {"its_metals_(and_how_many_O_each_has)": "Ga at 1.84 Å (4 O), Ga at 1.85 Å (4 O), In at 2.21 Å (5 O)", "Bader_charge_e": -1.31, "electron's_potential_energy_over_the_mean_at_O_eV": -0.25, "atoms_within_3.5_Å_xyz": "O 0.00 0.00 0.00; Ga 1.39 -1.14 0.41; Ga -0.31 1.72 0.59; In -2.03 -0.73 -0.48; O -2.09 1.50 0.99; O 0.60 -1.98 1.91; O 1.45 -2.25 -1.12; O 0.21 2.89 -0.70; O 2.98 -0.14 0.62; O -2.48 -1.21 1.48; O -1.62 -2.46 -1.49; O 0.05 2.46 2.24; O -2.79 0.79 -1.65; Ga -1.17 -1.85 2.58"}, "cell's_gap_eV": {"r²SCAN": 2.08, "HSE06": 3.2, "DD-PBE0": 4.34, "HISS": 4.18, "HSE06, relaxed": 3.25}, "calculated_static_permittivity_in_the_correction": 11.9, "charges": [{"charge": "+1", "starting_structures": "28", "hydrogen_is": "H on metal", "hydrogen": [{"nearest_O_Å": 2.675, "its_metals": "Zn at 1.72 Å (3 O), In at 1.90 Å (4 O)", "Bader_charge_e": -0.44}], "from_the_chosen_site_Å": 0.58, "film's_change": {"furthest_move": "Zn by 1.71 Å", "move_over_0.5_Å": "1 Zn, 1 In, 7 O and 4 Ga", "bonds_broken": "2 In–O, 4 Ga–O and 5 Zn–O", "bonds_made": "3 In–O, 4 Ga–O and 1 Zn–O"}, "atoms_within_3.5_Å_xyz": "H 0.00 0.00 0.00; Zn 1.01 -0.15 -1.38; In -1.80 -0.61 -0.03; O 1.83 -1.85 -0.63; O -2.51 1.13 -0.94; O -0.11 -0.18 -2.93; Ga 2.32 -1.48 1.12; O -1.49 -2.41 -1.01; O -1.41 2.05 1.71; O -2.07 -0.94 1.99; O 2.49 1.19 -1.27; O 0.90 -2.00 2.24; O 0.30 3.19 -0.41; Ga 0.06 3.15 1.39", "H's_wavenumbers_cm⁻¹": [1424, 978, 650], "formation_energy_eV": {"r²SCAN": 3.41, "HSE06": 3.59, "DD-PBE0": 4.14, "HISS": 4.22, "HSE06, relaxed": 3.64}, "of_which_the_images'_correction_in_r²SCAN_eV": 0.06, "a_lower_form_one_hop_away": {"hop": "from H on metal to a hydroxyl", "barrier_in_r²SCAN_eV": 1.42, "formation_energy_eV": {"r²SCAN": 2.86, "HSE06": 2.98, "DD-PBE0": 3.57, "HISS": 3.75, "HSE06, relaxed": 3.03}}, "to_add_for_a_free_energy_eV": {"note": "Those two gases can't be in equilibrium together. In H₂, water sets a far lower potential for O, which wasn't calculated."}}, {"charge": "0", "starting_structures": "10, of which 9 gave electrons to the conduction band", "hydrogen_is": "H on metal", "hydrogen": [{"nearest_O_Å": 2.593, "its_metals": "Ga at 1.64 Å (3 O), In at 2.20 Å (5 O)", "Bader_charge_e": -0.46}], "trapped_electrons": {"of_the_highest_filled_level": "Ga with 3 O has 35% (and gains 0.54 e)"}, "from_the_chosen_site_Å": 0.48, "film's_change": {"furthest_move": "O by 0.30 Å"}, "trapped_electrons'_Kohn–Sham_level_eV": {"r²SCAN": -0.17, "HSE06": -0.65, "DD-PBE0": -1.63, "HISS": -1.2, "HSE06, relaxed": -0.8}, "formation_energy_eV": {"r²SCAN": 5.11, "HSE06": 5.07, "DD-PBE0": 5.16, "HISS": 5.45, "HSE06, relaxed": 5.07}}, {"charge": "−1", "starting_structures": "59, of which 15 gave electrons to the conduction band, 4 trapped their charge elsewhere in the film and 7 went to another place or bonding", "hydrogen_is": "H on metal", "hydrogen": [{"nearest_O_Å": 2.305, "its_metals": "Ga at 1.54 Å (3 O)", "Bader_charge_e": -0.42}], "trapped_electrons": {"of_the_highest_filled_level": "Ga with 3 O has 20% (and gains 0.65 e), In with 4 O has 19% (and gains 0.56 e)", "closest_of_those_metals": "Ga–In at 2.67 Å, against 3.56 in the perfect film"}, "from_the_chosen_site_Å": 2.02, "film's_change": {"furthest_move": "In by 0.70 Å", "move_over_0.5_Å": "1 In, 1 O and 1 Ga", "bonds_broken": "1 In–O"}, "atoms_within_3.5_Å_xyz": "H 0.00 0.00 0.00; Ga -1.27 0.85 -0.18; O 1.70 -1.48 -0.46; Ga -0.07 -2.23 -0.79; O 0.77 -0.79 2.39; O -1.42 1.70 1.46; O -1.03 1.76 -1.76; Ga 2.25 -0.96 1.32; Zn -0.35 0.66 2.82; O -3.02 0.26 -0.08; Ga 0.68 1.80 -2.41; O 1.36 0.13 -2.95; O -0.59 -3.16 0.86; O 2.08 2.28 -1.33; Ga 2.57 -0.94 -2.08; O 3.19 0.74 1.16", "H's_wavenumbers_cm⁻¹": [2032, 698, 504], "trapped_electrons'_Kohn–Sham_level_eV": {"r²SCAN": -1.13, "HSE06": -1.84, "DD-PBE0": -2.87, "HISS": -2.49, "HSE06, relaxed": -1.85}, "formation_energy_eV": {"r²SCAN": 4.61, "HSE06": 4.26, "DD-PBE0": 3.87, "HISS": 4.29, "HSE06, relaxed": 4.22}, "of_which_the_images'_correction_in_r²SCAN_eV": 0.1, "to_add_for_a_free_energy_eV": {"for its H, against 0.05 bar of H₂": {"100 °C": 0.31}, "note": "Those two gases can't be in equilibrium together. In H₂, water sets a far lower potential for O, which wasn't calculated."}}], "level_(+1/−1)_from_the_conduction_edge_eV": {"r²SCAN": 0.6, "HSE06": 0.33, "DD-PBE0": -0.13, "HISS": 0.04, "HSE06, relaxed": 0.29}, "that_level_with_the_lower_forms_one_hop_away_eV": {"r²SCAN": 0.88, "HSE06": 0.64, "DD-PBE0": 0.15, "HISS": 0.27, "HSE06, relaxed": 0.6}, "stable_charge_at_the_conduction_edge,_before_any_hop": {"r²SCAN": "+1", "HSE06": "+1", "DD-PBE0": "−1", "HISS": "+1", "HSE06, relaxed": "+1"}, "those_methods_agree_on_it": false, "formation_energy_of_this_site's_vacancy_with_no_H,_before_any_settling_elsewhere,_by_charge_eV": {"+2": {"r²SCAN": 3.79, "HSE06": 4.19, "DD-PBE0": 5.24, "HISS": 5.36, "HSE06, relaxed": 4.27}, "0": {"r²SCAN": 3.4, "HSE06": 3.35, "DD-PBE0": 3.51, "HISS": 4.03, "HSE06, relaxed": 3.35}}, "energy_of_filling_it_from_H₂,_for_each_H,_with_electrons_at_the_conduction_edge_eV": {"from charge 0 to +1": {"r²SCAN": 0.0, "HSE06": 0.24, "DD-PBE0": 0.63, "HISS": 0.19, "HSE06, relaxed": 0.29}, "from charge +2 to +1": {"r²SCAN": -0.38, "HSE06": -0.59, "DD-PBE0": -1.1, "HISS": -1.14, "HSE06, relaxed": -0.63}}, "notes": ["At charge +1, the film doesn't go back once the defect is undone, but in r²SCAN stays 0.36 eV over where it began.", "At charge 0, in r²SCAN, the highest filled level lies over the conduction edge or within 0.6 eV of it, so in a larger cell the band may take its electrons.", "In DD-PBE0, the other charge is the stable one after that hop."], "note_on_the_runs": "A run of rough relaxations has up to four, with the time of all and the steps of the longest.", "run_times": ["rough r²SCAN relaxations of a search, in our DFT code, 49 runs (174 atoms): 121 to 2,608 s each on 4 vCPUs (AMD EPYC, Intel Xeon).", "relaxations with a learned potential, and not DFT, 2 runs (174 atoms): 6 to 7 s each on one shared H100.", "r²SCAN relaxation and single point, in our DFT code, 4 runs (174 atoms): 269 to 496 s each on 8 vCPUs (AMD EPYC, Intel Xeon).", "single points in HSE06, DD-PBE0, HISS, with the search for lower states, in our DFT code, 3 runs (174 atoms): 49 to 81 s each on one H100.", "HSE06 relaxation and single point, in our DFT code, 3 runs (174 atoms): 23 to 44 s each on one H100.", "r²SCAN force constants by finite differences, in our DFT code, 3 runs (174 atoms): 145 to 550 s each on 8 vCPUs (AMD EPYC, Intel Xeon).", "the molecule O₂ in each method, in our DFT code (2 atoms): 68 s on one H200.", "the molecule H₂ in each method, in our DFT code (2 atoms): 68 s on one H200.", "rough r²SCAN relaxations of a search, in our DFT code (174 atoms): 8 s on one H200.", "r²SCAN relaxation and single point, in our DFT code (174 atoms): 13 s on one H100.", "single points in HSE06, DD-PBE0, HISS, with the search for lower states, in our DFT code (174 atoms): 50 s on one H200.", "HSE06 relaxation and single point, in our DFT code (174 atoms): 20 s on one H200.", "single points in r²SCAN, HSE06, DD-PBE0, HISS, with the search for lower states, in our DFT code (174 atoms): 117 s on one H200.", "single points in HSE06, with the search for lower states, in our DFT code (174 atoms): 35 s on one H200."]}